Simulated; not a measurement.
{"formula": "AlCrSbO6", "space_group": "P4_2nm", "property": "dielectric response", "method": {"name": "r²SCAN+U (U = 1 eV on Cr) finite displacements for the vibrations and the Born charges, by forces and Berry phases, and HSE06 perturbation theory for the electronic permittivity, at 0 K, in its magnetic order", "program": "dft", "known_error": "In our tests of this method on magnetic insulators in which HSE06 gave a value, most of them with a U, the electronic permittivity was typically 5% from the measured one (12 crystals, whose mean errors reached 10%), and the static one typically 7% (15, many measured at room temperature, whose mean errors reached 21%)."}, "notes": ["Perturbation theory here doesn't take r²SCAN with spin, so the electronic permittivity is HSE06's, on the same structure.", "The indices and the reflectance, at normal incidence, hold well below the gap and above the vibrations, and the polarisability is by Clausius and Mossotti's relation. A single permittivity is a mean over directions, and the single index and the reflectance follow from the mean electronic permittivity. The principal indices are listed lowest first, and the birefringence is their spread.", "Tensors have x along a and y in the plane of a and b, and a Born tensor is that of the atom at its site's listed position, with a row for each direction of the field. An element's sites are numbered in the structure's order.", "The listed frequencies are harmonic, at Γ and transverse, with each degenerate set given once. Stability away from Γ wasn't calculated.", "The static permittivity is for a cell that keeps its shape, so it leaves out any part from a piezoelectric strain.", "The values leave out spin–orbit coupling.", "The remaining notes are on the crystal's structure and ground state.", "r²SCAN+U can choose the wrong magnetic order, or give one to a crystal that really has none."], "caution": "Some of these results are doubtful; see the notes after them.", "values": {"static_permittivity": 18.0, "electronic_permittivity": 5.0, "ionic_permittivity": 13.0, "refractive_index": 2.24, "principal_refractive_indices": [2.214, 2.214, 2.278], "birefringence": 0.064, "reflectance_below_the_gap": 0.146, "electronic_polarisability_Å3_per_formula_unit": 12.2, "static_permittivity_tensor": [[20.0, 0, 0], [0, 20.0, 0], [0, 0, 13.9]], "electronic_permittivity_tensor": [[4.9, 0, 0], [0, 4.9, 0], [0, 0, 5.19]], "born_charges_e": [{"site": "Al", "mean": 3.48, "tensor": [[3.45, -0.19, 0], [-0.19, 3.45, 0], [0, 0, 3.52]]}, {"site": "Cr", "mean": 5.23, "tensor": [[5.11, -1.18, 0], [-1.18, 5.11, 0], [0, 0, 5.47]]}, {"site": "Sb", "mean": 5.51, "tensor": [[5.48, -0.17, 0], [-0.17, 5.48, 0], [0, 0, 5.56]]}, {"site": "O1", "mean": -2.37, "tensor": [[-2.24, -0.79, 0.53], [-0.79, -2.24, 0.53], [0.62, 0.62, -2.62]]}, {"site": "O2", "mean": -2.52, "tensor": [[-2.9, -1.57, -0.28], [-1.57, -2.9, -0.28], [-0.09, -0.09, -1.75]]}, {"site": "O3", "mean": -2.22, "tensor": [[-1.88, -0.47, -0.41], [-0.47, -1.88, -0.41], [-0.39, -0.39, -2.92]]}], "infrared_active_frequencies_cm-1": [126, 212, 257, 308, 325, 345, 356, 367, 420, 425, 448, 479, 499, 526, 576, 584, 619, 620, 659, 662, 749, 778], "permittivity_that_each_adds": [0.23, 0.01, 2.79, 1.14, 2.49, 0.83, 0.19, 0.24, 0.14, 0.65, 0.45, 0.42, 2.21, 0.03, 0.21, 0.02, 0.0, 0.04, 0.0, 0.87, 0.0, 0.01], "other_optical_frequencies_cm-1": [161, 209, 271, 282, 314, 386, 407, 413, 457, 564, 654, 684, 717, 731, 808], "highest_polar_longitudinal_frequency_cm-1": 840}, "structure": {"cell": {"a": 4.482, "c": 8.913}, "sites": [["Al", "2a", 0, 0, 0], ["Cr", "2a", 0, 0, 0.3313], ["Sb", "2a", 0, 0, 0.6642], ["O", "4c", 0.1893, 0.1893, 0.1632], ["O", "4c", 0.1998, 0.1998, 0.8365], ["O", "4c", 0.2001, 0.2001, 0.494]], "relaxed_in": "r²SCAN+U (U = 1 eV on Cr)", "starting_structure": "a calculated one from the Alexandria database"}, "ground_state": {"method": "r²SCAN+U", "program": "dft", "energy_above_hull_meV_per_atom": 21, "magnetic_order": "antiferromagnetic"}, "notes_on_the_results": {"notes": ["Of the 13.0 that the ions add to the mean permittivity, 2.79 comes from the vibration at 257 cm⁻¹ (kinetic energy 50% O and 40% Sb), 2.49 from that at 325 cm⁻¹ (70% O and 23% Cr) and 2.21 from that at 499 cm⁻¹ (48% Al and 46% O). The lowest vibration that adds 0.1 or more is at 126 cm⁻¹ (75% Sb and 11% O), and adds 0.23. The polar vibrations' mean frequency, weighted by what each adds and taken over inverse squares, is 325 cm⁻¹.", "The lowest optical vibration's kinetic energy is 75% Sb and 11% O, and the highest one's 99% O.", "Where the gap without exact exchange is narrow or closed, as it is here, HSE06's electronic permittivity can be far off.", "For comparison, the crystal was relaxed again and calculated wholly in PBEsol, with a U of 2.8 eV on Cr. Its volume there is 0.5% larger. Its gap on the k-mesh is then 0.55 eV. That gives a mean electronic permittivity of 6.93 and a static one of 20.1, with the lowest vibration at 125 cm⁻¹. That relaxation, and any run in PBEsol with phonons or Berry phases, count in this record's times, but not in its values.", "The remaining notes are on the crystal's structure and ground state.", "In our tests on oxides of tetravalent or pentavalent Cr, so narrow a gap in r²SCAN with a U was typically a quarter of HSE06's. So it may be several times too narrow, though the only one that we could set against measurement was too wide."]}, "run_times": {"this_property": ["r²SCAN+U finite-difference Γ-point phonons with their ground state (36 atoms, 75 k-points, spin-polarised): 25 min on 16 vCPUs (AMD EPYC).", "r²SCAN+U single point with Berry-phase polarisation, 22 runs (36 atoms, 6×6×6 k-mesh, spin-polarised): 36 s to 3.4 min each on 16 vCPUs (AMD EPYC), summing to 43 min.", "HSE06 single point (36 atoms, 32 k-points, spin-polarised): 7.5 min on 16 vCPUs (AMD EPYC).", "HSE06 DFPT permittivity and Born charges with their ground state (36 atoms, 32 k-points, further k-points of its own for the field's response, spin-polarised): 7.0 min on 32 vCPUs (AMD EPYC).", "PBEsol+U single point, 2 runs (36 atoms, 32 k-points, spin-polarised): 24 to 28 s each on 4 vCPUs (AMD EPYC).", "PBEsol+U single point, 2 runs (36 atoms, spin-polarised): 20 s (147 k-points) and 26 s (6×6×6 k-mesh) on 16 vCPUs (AMD EPYC).", "PBEsol+U search for the lowest filling of the orbitals (36 atoms, 9 k-points, spin-polarised, light settings): 77 s on 4 vCPUs (AMD EPYC).", "PBEsol+U relaxation (36 atoms, 75 k-points, spin-polarised, 6 steps): 21 s on 16 vCPUs (AMD EPYC).", "PBEsol+U single point with band energies, 2 runs (36 atoms, 147 k-points, spin-polarised): 24 s (bands at 14 k-points) and 32 s (bands at 39 k-points) on 16 vCPUs (AMD EPYC).", "PBEsol+U DFPT Γ-point phonons, permittivity and Born charges with their ground state (36 atoms, 147 k-points, further k-points of its own for the field's response, spin-polarised): 6.8 min on 16 vCPUs (AMD EPYC).", "Together these used 26 vCPU-hours."]}}